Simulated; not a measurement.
{"formula": "C11H8Br3HgN3O", "space_group": "C2/m", "property": "relaxed structure and formation energy", "method": {"name": "r²SCAN+rVV10", "program": "dft", "known_error": "On molecular and organic crystals with hydrogen in our tests, none with a Hubbard U, it put 14 formation energies 0.1 eV per atom below their measured enthalpies, and made volumes 5% too small, on average. Its competing phases and elements may have used any of our builds. Put on one zero, their energies agreed within 0.13 meV per atom in nine of ten, but about one magnetic run in fifty ended in another state."}, "notes": ["The values with spin–orbit coupling rest on a further run, with no atom moved. All the others leave it out.", "The hull is built from a list of measured and predicted phases of these elements, in the same method. Most of those were relaxed by a learned potential and then loosely by DFT, which in a few left the potential's cell as it was.", "The formation energy leaves out zero-point energy, which matters with so much hydrogen, and in our tests those of compounds rich in N–H bonds lay 0.06 to 0.19 eV per atom below their measured enthalpies.", "The cohesive energy is relative to free atoms, and not to free molecules.", "An organic compound can lie far above the hull and still keep, since its bonds change only over high barriers.", "The groups are judged by their atoms' distances, and leave out bonds to metals.", "A label such as C1 counts that element's sites, in the structure's order.", "Our list of phases has no other structure of this formula, so none was compared.", "In a crystal of molecules, the gap in r²SCAN+rVV10 was typically 35 to 45% narrower than by G₀W₀ in our tests."], "structure": {"cell": {"a": 13.256, "b": 6.418, "c": 17.012, "beta": 103.19}, "sites": [["Hg", "4i", 0.1529, 0, 0.4579], ["C", "4i", 0.135, 0, 0.8563], ["C", "4i", 0.1457, 0, 0.9394], ["C", "4i", 0.1985, 0, 0.1228], ["C", "4i", 0.197, 0, 0.2698], ["C", "4i", 0.2205, 0, 0.8216], ["C", "4i", 0.2454, 0, 0.9895], ["C", "4i", 0.2537, 0, 0.2104], ["C", "4i", 0.3185, 0, 0.8728], ["C", "4i", 0.3323, 0, 0.9558], ["C", "4i", 0.3487, 0, 0.3666], ["C", "4i", 0.4044, 0, 0.3065], ["O", "4i", 0.1039, 0, 0.1024], ["N", "4i", 0.2458, 0, 0.3478], ["N", "4i", 0.2656, 0, 0.0734], ["N", "4i", 0.3572, 0, 0.2292], ["H", "4i", 0.0576, 0, 0.8179], ["H", "4i", 0.0781, 0, 0.9647], ["H", "4i", 0.1131, 0, 0.2546], ["H", "4i", 0.2114, 0, 0.7567], ["H", "4i", 0.3413, 0, 0.1031], ["H", "4i", 0.3871, 0, 0.4301], ["H", "4i", 0.4093, 0, 0.9949], ["H", "4i", 0.4884, 0, 0.3219], ["Br", "4i", 0.0284, 0, 0.6208], ["Br", "4i", 0.3098, 0, 0.5729], ["Br", "4i", 0.4381, 0, 0.8291]], "relaxed_in": "r²SCAN+rVV10", "before_relaxation": {"source": "a measured one from the Crystallography Open Database", "space_group": "C2/m", "cell": {"a": 13.368, "b": 6.659, "c": 17.136, "beta": 103.55}, "sites": [["Hg", "4i", 0.1563, 0, 0.4551], ["C", "4i", 0.1329, 0, 0.8607], ["C", "4i", 0.1456, 0, 0.9407], ["C", "4i", 0.2013, 0, 0.1242], ["C", "4i", 0.2041, 0, 0.2689], ["C", "4i", 0.2174, 0, 0.8205], ["C", "4i", 0.2466, 0, 0.9889], ["C", "4i", 0.2608, 0, 0.2098], ["C", "4i", 0.323, 0, 0.877], ["C", "4i", 0.3319, 0, 0.9588], ["C", "4i", 0.3512, 0, 0.3663], ["C", "4i", 0.4043, 0, 0.3071], ["O", "4i", 0.1074, 0, 0.0998], ["N", "4i", 0.2506, 0, 0.3465], ["N", "4i", 0.2684, 0, 0.0734], ["N", "4i", 0.3575, 0, 0.2295], ["H", "4i", 0.066, 0, 0.8291], ["H", "4i", 0.0891, 0, 0.9638], ["H", "4i", 0.1326, 0, 0.2536], ["H", "4i", 0.2077, 0, 0.7649], ["H", "4i", 0.3327, 0, 0.097], ["H", "4i", 0.3863, 0, 0.42], ["H", "4i", 0.3969, 0, 0.9935], ["H", "4i", 0.4759, 0, 0.3216], ["Br", "4i", 0.021, 0, 0.6211], ["Br", "4i", 0.3058, 0, 0.5704], ["Br", "4i", 0.4313, 0, 0.828]]}}, "values": {"formation_energy_eV_per_atom": -0.111, "energy_above_hull_meV_per_atom": 271, "cohesive_energy_eV_per_atom": 4.77, "band_gap_eV": 2.15, "gap_is_direct": false, "least_direct_gap_eV": 2.16, "density_g_per_cm3": 3.01, "volume_Å3_per_atom": 13.05, "magnetic_order": "none", "formation_energy_with_spin_orbit_eV_per_atom": -0.11, "band_gap_with_spin_orbit_eV": 2.17, "least_direct_gap_with_spin_orbit_eV": 2.18, "covalent_groups_of_non_metals_per_formula_unit": {"C11H8BrN3O": 1}, "dimensions_of_bonding": 0, "is_polar": false, "nearest_neighbours_Å": {"N–H": 1.02, "C–H": 1.08, "C–O": 1.22, "C–N": 1.32, "C–C": 1.38, "C–Br": 1.9, "Hg–Br": 2.47, "Hg–N": 2.47}, "neighbours": {"Hg": "1 N at 2.47 Å and 4 Br (1 at 2.47, 1 at 2.51 and 2 at 3.31 Å) [1 more Br at 3.53 Å]", "C1, C2, C5 and C9": "1 H at 1.08 Å and 2 C at 1.38 to 1.40 Å (C–C–C 118 to 122°)", "C3": "1 O at 1.22 Å, 1 N at 1.36 Å and 1 C at 1.50 Å", "C4, C10 and C11": "1 H at 1.08 Å, 1 N at 1.32 to 1.34 Å and 1 C at 1.39 Å (N–C–C 120 to 121°)", "C6 and C7": "1 N at 1.34 to 1.39 Å and 2 C at 1.39 to 1.50 Å", "C8": "2 C at 1.38 and 1.39 Å (122° apart) and 1 Br at 1.90 Å", "O": "1 C at 1.22 Å", "N1": "2 C at 1.33 and 1.34 Å (119° apart) and 1 Hg at 2.47 Å", "N2": "1 H at 1.02 Å and 2 C at 1.36 and 1.39 Å (C–N–C 130°)", "N3": "2 C at 1.32 and 1.34 Å (118° apart)", "H1, H2, H3, H4, H6, H7 and H8": "1 C at 1.08 Å", "H5": "1 N at 1.02 Å, facing 1 N at 2.11 Å (N–H···N 111°)", "Br1": "1 Hg at 2.47 Å", "Br2": "3 Hg (1 at 2.51 and 2 at 3.31 Å)", "Br3": "1 C at 1.90 Å"}, "shortest_distances_of_other_pairs_Å": {"Hg–C": 3.31}, "lowest_mixture_of_other_formulas": [{"formula": "NH4Br", "space_group": "P-43m", "share_of_atoms": 0.444, "formation_energy_eV_per_atom": -0.6, "structure_is_from": "the Materials Project"}, {"formula": "C", "share_of_atoms": 0.389}, {"formula": "HgBr", "space_group": "I4/mmm", "share_of_atoms": 0.074, "formation_energy_eV_per_atom": -0.492, "structure_is_from": "the Materials Project"}, {"formula": "CO2", "space_group": "Pa-3", "share_of_atoms": 0.056, "formation_energy_eV_per_atom": -1.384, "structure_is_from": "the Materials Project"}, {"formula": "N2", "space_group": "P4_2/mnm", "share_of_atoms": 0.037, "formation_energy_eV_per_atom": -0.047, "structure_is_from": "the Materials Project"}], "energy_above_that_mixture_meV_per_atom": 271}, "measured": ["Measured at 298 K: a = 13.368 Å, b = 6.659 Å, c = 17.136 Å and β = 103.55° (Inorganic Chemistry, 2013; COD 4334106). The relaxed volume is 5.0% smaller. In the measured cell, the relaxed fractional coordinates put every atom but H within 0.10 Å of its measured place, and every H within 0.27 Å. A measured place of H is often rough, above all where it was found with X-rays, which hardly see H and put it too near the atom that it is bonded to. One C atom's nearest N in the measured crystal lies at 1.26 Å, and in the relaxed one those two lie 1.34 Å apart. Either the calculation or the measurement may be at fault, since published coordinates are often much less sure than the cell."], "notes_on_the_results": {"notes": ["DFT reaches this structure both by itself and after a learned potential has taken the relaxation's first steps. No distortion of lower symmetry was looked for, except any that an order of spins or orbitals brings, so the crystal may be unstable against one.", "Through its 1 N and 4 Br, Hg shares edges with 2 Hg, and corners with 2 Hg (Hg–Br–Hg 152°). That count leaves out C and O.", "The strongest bonds, judged by their lengths, form separate HgC₁₁ON₃H₈Br₃ groups, and the shortest contact between those is H–H at 2.32 Å. Between atoms other than H it is N–Br at 3.09 Å.", "The formation energy is relative to solid Hg, graphite, O₂ molecules, N₂ molecules, H₂ molecules and solid Br₂.", "No moments survive from a start with parallel spins.", "The band gap is indirect, from the zone-boundary point k = (1, 0, −0.5) to Γ. The least direct gap lies at Γ. Here k is in the reciprocal axes of the conventional cell."]}, "run_times": {"relaxation_and_ground_state": ["The learned potential PET-MAD, first guess at the structure, which DFT may not use (54 atoms): 43 s on 4 vCPUs (AMD EPYC).", "r²SCAN+rVV10 single point, 3 runs (54 atoms): from 7 s (9 k-points) to 21 s (15 k-points, spin-polarised) on 16 vCPUs (Intel Xeon), summing to 48 s.", "r²SCAN+rVV10 relaxation, 3 runs (54 atoms): from 13 s (9 k-points, 8 steps) to 68 s (60 k-points, 2 steps) on 16 vCPUs, summing to 1.7 min.", "r²SCAN+rVV10 single point with band energies, 2 runs (54 atoms, 15 k-points): 10 s (bands at 21 k-points) and 16 s (bands at 46 k-points) on 16 vCPUs (AMD EPYC).", "r²SCAN+rVV10+SOC single point with band energies (54 atoms, 9 k-points, bands at 11 k-points): 19 s on 16 vCPUs (AMD EPYC).", "Together these used 55 vCPU-minutes."]}}